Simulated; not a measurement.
{"formula": "EuI2", "space_group": "Pnma", "property": "electric field gradients and quadrupole couplings", "method": {"name": "r²SCAN+rVV10", "program": "dft", "known_error": "In our tests on 74 crystals, none a known magnet or with a U, 83 quadrupole couplings lay typically 10% from the measured ones, but small ones can be far off, and in four salts with nearly degenerate d orbitals Fe's Mössbauer splittings were mostly 1.6 to 3 times too large."}, "notes": ["The gradients are for atoms at rest. Vzz is the tensor's principal value of largest size. A coupling is the size of eQVzz/h, for the isotope's tabulated quadrupole moment Q (Stone, IAEA, INDC(NDS)-0833, 2021). A site's number counts its element's sites in the structure's order.", "Spin–orbit coupling is left out, which can move the gradients at and beside Eu and I. In our tests it moved some heavy elements' by next to nothing, and Bi's in Bi₂Se₃ by over half.", "We haven't compared a gradient at Eu with measurement, so the known error doesn't cover it.", "The gradients are those of the magnetic state, whose order, uneven filling of the orbitals or slight distortion can give a site a gradient or an asymmetry that the structure's symmetry forbids. Where it makes a site's atoms differ, the largest is given. An NQR line leaves out the hyperfine field of that order, which would split it.", "The remaining notes are on the crystal's structure and ground state.", "r²SCAN can make the volume of a compound of divalent Eu 5% too small.", "r²SCAN puts europium's filled 4f states too high, so the real gap may be much wider than r²SCAN's.", "With spin–orbit coupling a gap in r²SCAN+rVV10 is usually too narrow, so it needn't be nearer the real one than the gap without.", "r²SCAN+rVV10 can choose the wrong magnetic order, or give one to a crystal that really has none."], "structure": {"cell": {"a": 12.216, "b": 4.788, "c": 8.337}, "sites": [["Eu", "4c", 0.1729, 0.25, 0.129], ["I", "4c", 0.3815, 0.25, 0.8815], ["I", "4c", 0.3938, 0.25, 0.3712]], "relaxed_in": "r²SCAN+rVV10", "starting_structure": "a measured one from the Crystallography Open Database"}, "values": {"sites": {"Eu": {"Vzz_1e21_V_per_m2": -3.96, "asymmetry": 0.77, "isotope": "151Eu", "quadrupole_coupling_size_MHz": 86.4, "highest_NQR_line_MHz": 23.8}, "I1": {"Vzz_1e21_V_per_m2": -7.55, "asymmetry": 0.24, "Vzz_axis": "at 70° to its shortest bond (to Eu)", "isotope": "127I", "quadrupole_coupling_size_MHz": 126, "highest_NQR_line_MHz": 37.2}, "I2": {"Vzz_1e21_V_per_m2": 4.11, "asymmetry": 0.03, "Vzz_axis": "at 84° to its shortest bond (to Eu)", "isotope": "127I", "quadrupole_coupling_size_MHz": 68.3, "highest_NQR_line_MHz": 20.5}}}, "ground_state": {"method": "r²SCAN+rVV10", "program": "dft", "energy_above_hull_meV_per_atom": 0, "magnetic_order": "ferromagnetic"}, "notes_on_the_results": {"notes": ["By Löwdin's projections, I1's p orbital along the axis of Vzz holds 1.82 electrons, and the two across it 1.76 each on average; I2's p orbital along the axis of Vzz holds 1.75 electrons, and the two across it 1.78 each on average. These counts move charge from anions to cations, so they compare only between sites with like neighbours, and to about 0.03 electron. In our tests an imbalance of under 0.2 electron followed the gradient poorly."]}, "run_times": {"this_property": ["r²SCAN+rVV10 single point with electric field gradients (12 atoms, 96 k-points, spin-polarised): 45 s on 16 vCPUs (AMD EPYC).", "r²SCAN+rVV10 single point (12 atoms, 96 k-points, spin-polarised): 54 s on 16 vCPUs (AMD EPYC).", "Together these used 26 vCPU-minutes."]}}